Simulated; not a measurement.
{"series": "the reactions of one bond (at Hf151–O207, one of the stack's own Hf–O bonds) in a stack of amorphous HfO₂ on amorphous InGa₃Zn₂O₈, by the reagent", "what_changes": "the reagent", "about": "These values are gathered from the members' own records, and the series may have further members that aren't given here. A pair of members is compared in the methods that have both. The methods disagree on it if two put it in opposite orders, each by more than any stated margin, and it's otherwise too close to tell if one is within that margin. Signs are counted likewise. A percentage is null where the mean size is within the margin. Agreement between methods doesn't show that they're right.", "quantities": [{"quantity": "the barrier from the start, in eV", "methods_and_checks": ["Plane-wave PAW DFT, with waves that fade out about a cutoff of 510 eV and end at 561, the one k-point (¼, ¼, ¼) and 0.01 eV of Gaussian smearing. A learned potential proposed each route, and r²SCAN and HSE06 each relaxed its ends and its elastic band, unless a member's note says otherwise. The other hybrids are single points on HSE06's path, and the other functionals on r²SCAN's. Each member has its own lowest route, so the partner atoms can differ, as well as what the series changes. A route has a start and an end. Each is this route's own local minimum, with the reactants or the products side by side, and their lowest form can lie well under it. Against 10 measured activation energies of H₂'s reaction with dangling bonds and of the H's loss, with zero-point terms, HSE06 was 0.35 eV off on average (16% of their size). That missed our marks, but beat predicting no change between like cases. The others' mean misses were: HISS 0.36 eV (17%), r²SCAN 0.39 eV (18%). At the Si and Ge of a channel, its barriers counted from H₂ in the gas were on average 0.33 eV too low (21%), and its energies to free an H atom 0.48 eV too high (18%). Some of the measured barriers count from H₂ dissolved in the oxide, which could move that first error by 0.1 eV (6%) either way. Those are all in Si, SiGe, SiC or SiO₂, and no other material's, passivant's or step's energy was checked."], "members": [{"member": "HF", "note": "The step is Hf–O + HF → Hf–F + H–O. In HSE06 and r²SCAN the start reacted as it relaxed, so it was relaxed again with Hf151–F261 and O207–H262 held apart, at about a learned potential's distance. It is no minimum, and energies that count from it depend on that distance. In HSE06 and r²SCAN the program warned that the band's barrier is doubtful. In HSE06 and r²SCAN no point of the path is higher than its start, which stands for the top. In HSE06 the path from the start has to climb at least 0.67 eV out of a well past the top, which is more than its barrier. So no rate is given that way. In HSE06 the path passes a well of at least 0.67 eV, so it is more than one step, and only one of its tops was climbed. In r²SCAN the path from the start has to climb at least 0.70 eV out of a well past the top, which is more than its barrier. So no rate is given that way. In r²SCAN the path passes a well of at least 0.70 eV, so it is more than one step, and only one of its tops was climbed.", "HSE06": 0.0, "HISS": 0.0, "r²SCAN": 0.0, "r²SCAN+rVV10": 0.0, "RPBE": 0.0}, {"member": "H₂", "note": "The step is Hf–O + H₂ → Hf–H + H–O.", "HSE06": 0.85, "HISS": 0.93, "r²SCAN": 0.89, "r²SCAN+rVV10": 0.89, "RPBE": 0.87}], "agreement": {"margin": 0.05, "all methods": {"on_each_member's_sign": {"agree": 1, "disagree": 0, "too_close_to_tell": 1}, "on_each_pair's_order": {"agree": 1, "disagree": 0}}, "HISS against HSE06": {"on_each_member's_sign": {"agree": 1, "disagree": 0, "too_close_to_tell": 1}, "on_each_pair's_order": {"agree": 1, "disagree": 0}, "mean_difference": 0.04, "mean_absolute_difference_as_percent_of_the_mean_size": 9.4, "mean_absolute_difference_in_changes_between_members_as_percent_of_their_mean_size": 9.4}, "r²SCAN against HSE06": {"on_each_member's_sign": {"agree": 1, "disagree": 0, "too_close_to_tell": 1}, "on_each_pair's_order": {"agree": 1, "disagree": 0}, "mean_difference": 0.02, "mean_absolute_difference_as_percent_of_the_mean_size": 4.7, "mean_absolute_difference_in_changes_between_members_as_percent_of_their_mean_size": 4.7}, "r²SCAN+rVV10 against HSE06": {"on_each_member's_sign": {"agree": 1, "disagree": 0, "too_close_to_tell": 1}, "on_each_pair's_order": {"agree": 1, "disagree": 0}, "mean_difference": 0.02, "mean_absolute_difference_as_percent_of_the_mean_size": 4.7, "mean_absolute_difference_in_changes_between_members_as_percent_of_their_mean_size": 4.7}, "RPBE against HSE06": {"on_each_member's_sign": {"agree": 1, "disagree": 0, "too_close_to_tell": 1}, "on_each_pair's_order": {"agree": 1, "disagree": 0}, "mean_difference": 0.01, "mean_absolute_difference_as_percent_of_the_mean_size": 2.4, "mean_absolute_difference_in_changes_between_members_as_percent_of_their_mean_size": 2.4}}}, {"quantity": "the reverse barrier, in eV", "methods_and_checks": ["Plane-wave PAW DFT, with waves that fade out about a cutoff of 510 eV and end at 561, the one k-point (¼, ¼, ¼) and 0.01 eV of Gaussian smearing. A learned potential proposed each route, and r²SCAN and HSE06 each relaxed its ends and its elastic band, unless a member's note says otherwise. The other hybrids are single points on HSE06's path, and the other functionals on r²SCAN's. Each member has its own lowest route, so the partner atoms can differ, as well as what the series changes. A route has a start and an end. Each is this route's own local minimum, with the reactants or the products side by side, and their lowest form can lie well under it. Against 10 measured activation energies of H₂'s reaction with dangling bonds and of the H's loss, with zero-point terms, HSE06 was 0.35 eV off on average (16% of their size). That missed our marks, but beat predicting no change between like cases. The others' mean misses were: HISS 0.36 eV (17%), r²SCAN 0.39 eV (18%). At the Si and Ge of a channel, its barriers counted from H₂ in the gas were on average 0.33 eV too low (21%), and its energies to free an H atom 0.48 eV too high (18%). Some of the measured barriers count from H₂ dissolved in the oxide, which could move that first error by 0.1 eV (6%) either way. Those are all in Si, SiGe, SiC or SiO₂, and no other material's, passivant's or step's energy was checked."], "members": [{"member": "HF", "note": "The step is Hf–O + HF → Hf–F + H–O. In HSE06 and r²SCAN the start reacted as it relaxed, so it was relaxed again with Hf151–F261 and O207–H262 held apart, at about a learned potential's distance. It is no minimum, and energies that count from it depend on that distance. In HSE06 and r²SCAN the program warned that the band's barrier is doubtful. In HSE06 and r²SCAN no point of the path is higher than its start, which stands for the top. In HSE06 the path from the start has to climb at least 0.67 eV out of a well past the top, which is more than its barrier. So no rate is given that way. In HSE06 the path passes a well of at least 0.67 eV, so it is more than one step, and only one of its tops was climbed. In r²SCAN the path from the start has to climb at least 0.70 eV out of a well past the top, which is more than its barrier. So no rate is given that way. In r²SCAN the path passes a well of at least 0.70 eV, so it is more than one step, and only one of its tops was climbed.", "HSE06": 1.14, "HISS": 1.22, "r²SCAN": 1.11, "r²SCAN+rVV10": 1.1, "RPBE": 1.01}, {"member": "H₂", "note": "The step is Hf–O + H₂ → Hf–H + H–O.", "HSE06": 0.35, "HISS": 0.4, "r²SCAN": 0.31, "r²SCAN+rVV10": 0.3, "RPBE": 0.29}], "agreement": {"margin": 0.05, "all methods": {"on_each_member's_sign": {"agree": 2, "disagree": 0}, "on_each_pair's_order": {"agree": 1, "disagree": 0}}, "HISS against HSE06": {"on_each_member's_sign": {"agree": 2, "disagree": 0}, "on_each_pair's_order": {"agree": 1, "disagree": 0}, "mean_difference": 0.065, "mean_absolute_difference_as_percent_of_the_mean_size": 8.7, "mean_absolute_difference_in_changes_between_members_as_percent_of_their_mean_size": 3.8}, "r²SCAN against HSE06": {"on_each_member's_sign": {"agree": 2, "disagree": 0}, "on_each_pair's_order": {"agree": 1, "disagree": 0}, "mean_difference": -0.035, "mean_absolute_difference_as_percent_of_the_mean_size": 4.7, "mean_absolute_difference_in_changes_between_members_as_percent_of_their_mean_size": 1.3}, "r²SCAN+rVV10 against HSE06": {"on_each_member's_sign": {"agree": 2, "disagree": 0}, "on_each_pair's_order": {"agree": 1, "disagree": 0}, "mean_difference": -0.045, "mean_absolute_difference_as_percent_of_the_mean_size": 6.0, "mean_absolute_difference_in_changes_between_members_as_percent_of_their_mean_size": 1.3}, "RPBE against HSE06": {"on_each_member's_sign": {"agree": 2, "disagree": 0}, "on_each_pair's_order": {"agree": 1, "disagree": 0}, "mean_difference": -0.095, "mean_absolute_difference_as_percent_of_the_mean_size": 12.8, "mean_absolute_difference_in_changes_between_members_as_percent_of_their_mean_size": 8.9}}}, {"quantity": "the reaction energy, in eV", "methods_and_checks": ["Plane-wave PAW DFT, with waves that fade out about a cutoff of 510 eV and end at 561, the one k-point (¼, ¼, ¼) and 0.01 eV of Gaussian smearing. A learned potential proposed each route, and r²SCAN and HSE06 each relaxed its ends and its elastic band, unless a member's note says otherwise. The other hybrids are single points on HSE06's path, and the other functionals on r²SCAN's. Each member has its own lowest route, so the partner atoms can differ, as well as what the series changes. A route has a start and an end. Each is this route's own local minimum, with the reactants or the products side by side, and their lowest form can lie well under it. Against 10 measured activation energies of H₂'s reaction with dangling bonds and of the H's loss, with zero-point terms, HSE06 was 0.35 eV off on average (16% of their size). That missed our marks, but beat predicting no change between like cases. The others' mean misses were: HISS 0.36 eV (17%), r²SCAN 0.39 eV (18%). At the Si and Ge of a channel, its barriers counted from H₂ in the gas were on average 0.33 eV too low (21%), and its energies to free an H atom 0.48 eV too high (18%). Some of the measured barriers count from H₂ dissolved in the oxide, which could move that first error by 0.1 eV (6%) either way. Those are all in Si, SiGe, SiC or SiO₂, and no other material's, passivant's or step's energy was checked."], "members": [{"member": "HF", "note": "The step is Hf–O + HF → Hf–F + H–O. In HSE06 and r²SCAN the start reacted as it relaxed, so it was relaxed again with Hf151–F261 and O207–H262 held apart, at about a learned potential's distance. It is no minimum, and energies that count from it depend on that distance. In HSE06 and r²SCAN the program warned that the band's barrier is doubtful. In HSE06 and r²SCAN no point of the path is higher than its start, which stands for the top. In HSE06 the path from the start has to climb at least 0.67 eV out of a well past the top, which is more than its barrier. So no rate is given that way. In HSE06 the path passes a well of at least 0.67 eV, so it is more than one step, and only one of its tops was climbed. In r²SCAN the path from the start has to climb at least 0.70 eV out of a well past the top, which is more than its barrier. So no rate is given that way. In r²SCAN the path passes a well of at least 0.70 eV, so it is more than one step, and only one of its tops was climbed.", "HSE06": -1.14, "HISS": -1.22, "r²SCAN": -1.11, "r²SCAN+rVV10": -1.1, "RPBE": -1.01}, {"member": "H₂", "note": "The step is Hf–O + H₂ → Hf–H + H–O.", "HSE06": 0.5, "HISS": 0.53, "r²SCAN": 0.59, "r²SCAN+rVV10": 0.58, "RPBE": 0.58}], "agreement": {"margin": 0.05, "all methods": {"on_each_member's_sign": {"agree": 2, "disagree": 0}, "on_each_pair's_order": {"agree": 1, "disagree": 0}}, "HISS against HSE06": {"on_each_member's_sign": {"agree": 2, "disagree": 0}, "on_each_pair's_order": {"agree": 1, "disagree": 0}, "mean_difference": -0.025, "mean_absolute_difference_as_percent_of_the_mean_size": 6.7, "mean_absolute_difference_in_changes_between_members_as_percent_of_their_mean_size": 6.7}, "r²SCAN against HSE06": {"on_each_member's_sign": {"agree": 2, "disagree": 0}, "on_each_pair's_order": {"agree": 1, "disagree": 0}, "mean_difference": 0.06, "mean_absolute_difference_as_percent_of_the_mean_size": 7.3, "mean_absolute_difference_in_changes_between_members_as_percent_of_their_mean_size": 3.7}, "r²SCAN+rVV10 against HSE06": {"on_each_member's_sign": {"agree": 2, "disagree": 0}, "on_each_pair's_order": {"agree": 1, "disagree": 0}, "mean_difference": 0.06, "mean_absolute_difference_as_percent_of_the_mean_size": 7.3, "mean_absolute_difference_in_changes_between_members_as_percent_of_their_mean_size": 2.4}, "RPBE against HSE06": {"on_each_member's_sign": {"agree": 2, "disagree": 0}, "on_each_pair's_order": {"agree": 1, "disagree": 0}, "mean_difference": 0.105, "mean_absolute_difference_as_percent_of_the_mean_size": 12.8, "mean_absolute_difference_in_changes_between_members_as_percent_of_their_mean_size": 3.0}}}, {"quantity": "the top's height over the separated reactants, with the site neutral, any molecule in the gas and any carrier at the band edge of amorphous InGa₃Zn₂O₈, in eV", "methods_and_checks": ["Plane-wave PAW DFT, with waves that fade out about a cutoff of 510 eV and end at 561, the one k-point (¼, ¼, ¼) and 0.01 eV of Gaussian smearing. A learned potential proposed each route, and r²SCAN and HSE06 each relaxed its ends and its elastic band, unless a member's note says otherwise. The other hybrids are single points on HSE06's path, and the other functionals on r²SCAN's. Each member has its own lowest route, so the partner atoms can differ, as well as what the series changes. A route has a start and an end. Each is this route's own local minimum, with the reactants or the products side by side, and their lowest form can lie well under it. Against 10 measured activation energies of H₂'s reaction with dangling bonds and of the H's loss, with zero-point terms, HSE06 was 0.35 eV off on average (16% of their size). That missed our marks, but beat predicting no change between like cases. The others' mean misses were: HISS 0.36 eV (17%), r²SCAN 0.39 eV (18%). At the Si and Ge of a channel, its barriers counted from H₂ in the gas were on average 0.33 eV too low (21%), and its energies to free an H atom 0.48 eV too high (18%). Some of the measured barriers count from H₂ dissolved in the oxide, which could move that first error by 0.1 eV (6%) either way. Those are all in Si, SiGe, SiC or SiO₂, and no other material's, passivant's or step's energy was checked."], "members": [{"member": "HF", "note": "The step is Hf–O + HF → Hf–F + H–O. In HSE06 and r²SCAN the start reacted as it relaxed, so it was relaxed again with Hf151–F261 and O207–H262 held apart, at about a learned potential's distance. It is no minimum, and energies that count from it depend on that distance. In HSE06 and r²SCAN the program warned that the band's barrier is doubtful. In HSE06 and r²SCAN no point of the path is higher than its start, which stands for the top. In HSE06 the path from the start has to climb at least 0.67 eV out of a well past the top, which is more than its barrier. So no rate is given that way. In HSE06 the path passes a well of at least 0.67 eV, so it is more than one step, and only one of its tops was climbed. In r²SCAN the path from the start has to climb at least 0.70 eV out of a well past the top, which is more than its barrier. So no rate is given that way. In r²SCAN the path passes a well of at least 0.70 eV, so it is more than one step, and only one of its tops was climbed.", "HSE06": 0.93, "HISS": 0.85, "r²SCAN": 0.6, "r²SCAN+rVV10": 0.36, "RPBE": 1.5}, {"member": "H₂", "note": "The step is Hf–O + H₂ → Hf–H + H–O.", "HSE06": 1.59, "HISS": 1.6, "r²SCAN": 1.54, "r²SCAN+rVV10": 1.4, "RPBE": 2.01}], "agreement": {"margin": 0.05, "all methods": {"on_each_member's_sign": {"agree": 2, "disagree": 0}, "on_each_pair's_order": {"agree": 1, "disagree": 0}}, "HISS against HSE06": {"on_each_member's_sign": {"agree": 2, "disagree": 0}, "on_each_pair's_order": {"agree": 1, "disagree": 0}, "mean_difference": -0.035, "mean_absolute_difference_as_percent_of_the_mean_size": 3.6, "mean_absolute_difference_in_changes_between_members_as_percent_of_their_mean_size": 13.6}, "r²SCAN against HSE06": {"on_each_member's_sign": {"agree": 2, "disagree": 0}, "on_each_pair's_order": {"agree": 1, "disagree": 0}, "mean_difference": -0.19, "mean_absolute_difference_as_percent_of_the_mean_size": 15.1, "mean_absolute_difference_in_changes_between_members_as_percent_of_their_mean_size": 42.4}, "r²SCAN+rVV10 against HSE06": {"on_each_member's_sign": {"agree": 2, "disagree": 0}, "on_each_pair's_order": {"agree": 1, "disagree": 0}, "mean_difference": -0.38, "mean_absolute_difference_as_percent_of_the_mean_size": 30.2, "mean_absolute_difference_in_changes_between_members_as_percent_of_their_mean_size": 57.6}, "RPBE against HSE06": {"on_each_member's_sign": {"agree": 2, "disagree": 0}, "on_each_pair's_order": {"agree": 1, "disagree": 0}, "mean_difference": 0.495, "mean_absolute_difference_as_percent_of_the_mean_size": 39.3, "mean_absolute_difference_in_changes_between_members_as_percent_of_their_mean_size": 22.7}}}]}